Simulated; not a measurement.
{"formula": "LaSn5", "space_group": "Immm", "property": "plasma frequency and Fermi velocity", "method": {"name": "r²SCAN", "program": "The DFT code and BoltzTraP2 26.3.1", "known_error": "In our tests on 28 metals, its plasma frequencies missed the measured ones by 13% in the median and were mostly too high, most of all in the magnets Fe and FeSn, at 1.7 and 2.6 times the measured."}, "notes": ["BoltzTraP2 interpolated the bands from 537 irreducible k-points. The sums over the Fermi surface are at 300 K, without spin–orbit coupling. The plasma frequency is Drude's, unscreened. All electrons are taken to have one mean free path λ, which isn't calculated. Correlations that make electrons heavier are left out.", "The remaining notes are on the crystal's structure and ground state.", "r²SCAN puts grey tin, the reference for Sn, about 0.1 eV per atom too far below white tin, the metal (against the real difference in Mehl et al., arXiv:2010.07168). So a metal's formation energy can be about 0.1 eV too high for each Sn atom, as our fit to measured intermetallics also finds, with a wide scatter. That changes its energy above the hull only where elemental Sn is a competing phase."], "values": {"plasma_frequency_eV": 5.43, "rms_fermi_velocity_1e5_m_per_s": 8.12, "resistivity_times_mean_free_path_1e-16_ohm_m2": 15.1, "lowest_plasma_frequency_eV": 4.1, "highest_plasma_frequency_eV": 6.36, "resistivity_times_mean_free_path_along_best_axis_1e-16_ohm_m2": 12.2, "resistivity_times_mean_free_path_along_worst_axis_1e-16_ohm_m2": 21.6}, "structure": {"cell": {"a": 4.495, "b": 6.883, "c": 11.014}, "sites": [["La", "2a", 0, 0, 0], ["Sn", "2d", 0.5, 0, 0.5], ["Sn", "8l", 0, 0.2149, 0.3358]], "relaxed_in": "r²SCAN", "starting_structure": "a calculated one, made by putting other elements into a structure from the Materials Project or the Crystallography Open Database and relaxing it with the learned potential PET-OMat"}, "ground_state": {"method": "r²SCAN", "program": "dft", "energy_above_hull_meV_per_atom": 36, "magnetic_order": "none"}, "notes_on_the_results": {"notes": ["The plasma frequency is 6.36 eV along c, 5.59 along a and 4.10 along b, with a root mean square of 5.43. On their own k-mesh, these sums have 0.49 states per eV and atom at the Fermi level.", "The resistivity times λ is 12.2 × 10⁻¹⁶ Ω m² along c, 14.1 along a and 21.6 along b, with a harmonic mean of 15.1."]}, "run_times": {"this_property": ["r²SCAN single point with band energies (6 atoms, 288 k-points, bands at 98 k-points): 14 s on 4 vCPUs (AMD EPYC).", "r²SCAN single point with band energies, 4 runs (6 atoms, 288 k-points): from 9 s (bands at 221 k-points) to 16 s (bands at 320 k-points) on 16 vCPUs (AMD EPYC), summing to 54 s.", "BoltzTraP2, band interpolation and Boltzmann transport, 3 runs (6 atoms, 5 bands): from 8 s (98 irreducible k-points) to 11 s (537 irreducible k-points) on 4 vCPUs (AMD EPYC), summing to 28 s.", "Together these used 17 vCPU-minutes."]}}